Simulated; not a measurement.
{"formula": "K3Fe2O4", "space_group": "Fdd2", "property": "relaxed structure and formation energy", "method": {"name": "r²SCAN+U (U = 2.5 eV on Fe)", "program": "dft", "known_error": "On oxides and halides with a U in our tests, it missed measured formation enthalpies by 0.03 eV per atom and volumes by 1% on average. Its competing phases and elements may have used any of our builds. Put on one zero, their energies agreed within 0.13 meV per atom in nine of ten, but about one magnetic run in fifty ended in another state."}, "notes": ["A learned potential took the relaxation's first steps, and DFT finished it. No distortion of lower symmetry was looked for, except any that an order of spins or orbitals brings, so the crystal may be unstable against one.", "The hull is built from a list of measured and predicted phases of these elements, in the same method. Most of those were relaxed by a learned potential and then loosely by DFT, which in a few left the potential's cell as it was.", "The energies of the metals with a U, and of O₂, F₂ and Cl₂, each have a shift that is fitted to measured formation enthalpies.", "A label such as K1 counts that element's sites, in the structure's order.", "The formation energy is relative to bcc K, Fe's fitted energy and O₂'s fitted energy.", "In our tests on oxides, the gap in r²SCAN with a U missed measured ones by 0.5 eV on average, and was about as often too wide as too narrow.", "r²SCAN+U can choose the wrong magnetic order, or give one to a crystal that really has none.", "With a U, an order of the d orbitals can distort a crystal far more than it really does."], "caution": "Some of these results are doubtful; see the notes after them.", "structure": {"cell": {"a": 5.985, "b": 11.438, "c": 16.758}, "sites": [["K", "8a", 0, 0, 0], ["K", "8a", 0, 0, 0.218], ["K", "8a", 0, 0, 0.606], ["Fe", "8a", 0, 0, 0.414], ["Fe", "8a", 0, 0, 0.8001], ["O", "16b", 0.0159, 0.1825, 0.1121], ["O", "16b", 0.1201, 0.1188, 0.7343]], "relaxed_in": "r²SCAN+U (U = 2.5 eV on Fe)", "before_relaxation": {"source": "a measured one from the Crystallography Open Database", "space_group": "Fddd", "origin_choice": 2, "cell": {"a": 5.961, "b": 11.403, "c": 17.179}, "sites": [["K", "8a", 0.125, 0.125, 0.125], ["K", "16g", 0.125, 0.125, 0.516], ["Fe", "16g", 0.125, 0.125, 0.3166], ["O", "16c", 0, 0, 0], ["O", "16f", 0.125, 0.4436, 0.125]]}}, "values": {"formation_energy_eV_per_atom": -1.629, "energy_above_hull_meV_per_atom": 36, "band_gap_eV": 1.78, "gap_is_direct": false, "least_direct_gap_eV": 1.79, "density_g_per_cm3": 3.39, "volume_Å3_per_atom": 15.93, "magnetic_order": "ferrimagnetic", "kind_of_order_is_decided_in_this_method": true, "net_moment_μB_per_formula_unit": 1.0, "dimensions_of_bonding": 3, "is_polar": true, "nearest_neighbours_Å": {"Fe–O": 1.89, "K–O": 2.64}, "neighbours": {"K1": "6 O (2 at 2.69 and 4 at 2.81 Å)", "K2": "6 O (2 at 2.66, 2 at 2.74 and 2 at 2.99 Å)", "K3": "4 O (2 at 2.64 and 2 at 2.65 Å) [KO₄, with angles of 71, 79, 115 and 147°; 4 more O at 3.57 to 3.63 Å]", "Fe1": "4 O (2 at 1.97 and 2 at 2.06 Å) [FeO₄ tetrahedron, angles 103 to 128°]", "Fe2": "4 O (2 at 1.89 and 2 at 1.91 Å) [FeO₄ tetrahedron, angles 108 to 114°]", "O1": "2 Fe at 1.91 and 1.97 Å (132° apart) and 4 K (1 at 2.74, 2 at 2.81 and 1 at 2.99 Å)", "O2": "2 Fe at 1.89 and 2.06 Å (179° apart) and 4 K at 2.64 to 2.69 Å"}, "shortest_distances_of_other_pairs_Å": {"K–Fe": 3.22, "K–K": 3.27, "Fe–Fe": 3.55}, "lowest_mixture_of_other_formulas": [{"formula": "K4Fe2O5", "space_group": "P2_1/c", "share_of_atoms": 0.815, "formation_energy_eV_per_atom": -1.716, "structure_is_from": "the Materials Project"}, {"formula": "KFeO2", "space_group": "Pbca", "share_of_atoms": 0.148, "formation_energy_eV_per_atom": -1.802, "structure_is_from": "the Materials Project"}, {"formula": "Fe", "share_of_atoms": 0.037}], "energy_above_that_mixture_meV_per_atom": 36}, "measured": ["Measured at an unlisted temperature, in space group Fddd: a = 5.961 Å, b = 11.403 Å and c = 17.179 Å (Möller, Zeitschrift für anorganische und allgemeine Chemie 627, 2537, 2001; COD 1531776). The relaxed volume is 1.8% smaller. The relaxed crystal is less symmetric than the measured one: its cell's shape differs by strains of up to 1.9%, and its atoms are displaced by up to 0.11 Å.", "Measured on K3Fe2O4 (Fddd): volume 16.22 Å³/atom (diffraction)."], "notes_on_the_results": {"notes": ["The crystal's relaxation began in space group Fddd with 18 atoms in the primitive cell, and didn't keep that symmetry.", "Through its 4 O, each Fe shares corners with 4 Fe (Fe–O–Fe 132 to 179°). That count leaves out K.", "Another structure of this formula, one built by analogy with a form of K₃Ni₂O₄, in space group Cmcm, lies 41 meV per atom above the crystal.", "The lowest calculated mixture of competing phases rests on the fitted energy of Fe, with which that metal's compounds are usually off by 0.1 eV for each of its atoms, and seldom by over 0.3. Alloys and other metal-rich compounds of Fe are left out in r²SCAN+U, and one of them might lower the mixture.", "Occupations of the d shells' natural orbitals, out of 1 for each spin, with U = 2.5 eV on Fe: Fe1, majority 1.00, 0.99 × 3, 0.98 and minority 0.99, 0.14, 0.09, 0.07 × 2; Fe2, majority 1.00 × 2, 0.99 × 3 and minority 0.24, 0.23, 0.22, 0.15, 0.14.", "The electrons with a U may settle in several states, and this is the lowest that a search found in this cell. The orbitals with a U have less symmetry than the starting structure, and the atoms were free to follow.", "The band gap is indirect, from a point near k = (0.11, 0.5, 0) to Γ. At their nearest, the two edges' k-points lie 0.30 Å⁻¹ apart. Both edges of the gap belong to the majority spin. The least direct gap within one spin lies at Γ. Here k is in the reciprocal axes of the conventional cell."]}, "run_times": {"relaxation_and_ground_state": ["r²SCAN+U single point, 14 runs (18 atoms): from 17 s (32 k-points, light settings) to 45 s (32 k-points, spin-polarised) on 4 vCPUs (AMD EPYC), summing to 7.5 min.", "r²SCAN+U single point, 6 runs (spin-polarised): from 19 s (36 atoms, 16 k-points, light settings) to 32 s (18 atoms, 160 k-points) on 16 vCPUs (AMD EPYC), summing to 2.3 min.", "r²SCAN+U search for the lowest filling of the orbitals, 3 runs (18 atoms, 12 k-points, spin-polarised, light settings): 27 s to 6.0 min each on 4 vCPUs (AMD EPYC), summing to 8.1 min.", "r²SCAN+U relaxation, 5 runs (18 atoms, spin-polarised): from 14 s (32 k-points, 2 steps) to 81 s (75 k-points, 7 steps) on 16 vCPUs (AMD EPYC), summing to 3.4 min.", "r²SCAN+U single point with band energies, 2 runs (18 atoms, 160 k-points, spin-polarised): 31 s (bands at 14 k-points) and 36 s (bands at 44 k-points) on 16 vCPUs (AMD EPYC).", "Together these used 2.9 vCPU-hours."]}}